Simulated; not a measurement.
{"formula": "TlCuVCl5", "space_group": "C2/c", "property": "band gap", "method": {"name": "HSE06, without phonons or spin–orbit coupling, but for the values that name the coupling", "program": "dft", "known_error": "In our tests on 44 magnetic insulators of 3d metals, HSE06 missed the measured gap, mostly an edge of absorption, by 0.7 eV on average, and was usually too wide."}, "notes": ["The least direct gap is taken within one spin.", "HSE06 can hold up moments and open a false gap in a compound that is really a metal, as many with one d electron or a mixed valence are.", "That is with the moments along c, and is only an estimate, since a magnet's band edges may be other states in the two methods.", "Coordinates of k are in the reciprocal axes of the conventional cell.", "The remaining notes are on the crystal's structure and ground state.", "r²SCAN binds monovalent Cu in halides too weakly against divalent Cu and the metal, by 0.3 to 0.5 eV for each Cu atom in our tests against measurement. So it makes the real CuCl, CuBr and CuI unstable, and halides with less Cu too stable.", "r²SCAN+U+rVV10 can choose the wrong magnetic order, or give one to a crystal that really has none."], "structure": {"cell": {"a": 8.07, "b": 11.048, "c": 9.056, "beta": 109.63}, "sites": [["Tl", "4e", 0, 0.3513, 0.25], ["Cu", "4e", 0, 0.6809, 0.25], ["V", "4a", 0, 0, 0], ["Cl", "4e", 0, 0.0741, 0.25], ["Cl", "8f", 0.1046, 0.1959, 0.598], ["Cl", "8f", 0.2026, 0.4269, 0.9485]], "relaxed_in": "r²SCAN+U+rVV10 (U = 1 eV on V)", "starting_structure": "a calculated one from the Alexandria database"}, "values": {"band_gap_eV": 1.78, "gap_type": "indirect, but nearly direct", "valence_top_at": "Γ", "conduction_bottom_at": "zone-boundary point k = (0, 1, 0)", "least_direct_gap_eV": 1.79, "least_direct_gap_at": "Γ", "band_gap_with_spin_orbit_eV": 1.76, "sizes_of_the_largest_moments_within_atomic_spheres_μB": {"V": 1.78}}, "ground_state": {"method": "r²SCAN+U+rVV10", "program": "dft", "energy_above_hull_meV_per_atom": 31, "band_gap_eV": 0.37, "band_gap_with_spin_orbit_eV": 0.35, "magnetic_order": "ferromagnetic"}, "notes_on_the_results": {"notes": ["Both edges belong to the majority spin.", "The gap with spin–orbit coupling is HSE06's, less the 0.02 eV that the coupling takes from the gap in r²SCAN+U+rVV10 on this structure.", "The coupling changes the ground state's gap by at most a third, and on average narrows its direct gaps by under a third of the least one, so the bands are taken not to be inverted by it."]}, "run_times": {"this_property": ["HSE06 single point with band energies (16 atoms, 3×3×3 k-mesh, bands at 8 k-points, spin-polarised): 3.2 min on 16 vCPUs (Intel Xeon)."]}}